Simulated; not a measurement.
{"material": "amorphous SiO₂/largely crystalline HfO₂ with an oxide layer of 75% Sm and 25% Ta", "family": "dipole layers between amorphous silica and largely crystalline hafnia", "design": {"dopant": "Sm", "codopant": "Ta", "share": 25}, "added_cations_1e14_per_cm2": {"Sm": 5.44, "Ta": 1.81}, "method": "Learned potentials made this structure. NEP89 quenched the two films, and PET-MAD relaxed them, and then, with every mass set to 25 u, melted the middle of the stack at 5000 K, held it at 3200 K for 4.5 ps, cooled it to 1400 K in 9 ps and then to 100 K, and relaxed it. r²SCAN in our DFT code at 500 eV (PAW, Γ point, dipole correction) then relaxed it for up to 12 steps, towards 0.12 eV/Å. Atoms tagged 0 stayed where the potentials put them, and those tagged 2 moved as one body. The undoped stacks' and crystalline oxides' values were calculated beforehand in our DFT code, with the same PAW files. A threshold shift is the vacuum step of a blank, which is the same stack with a layer of HfO₂, less this stack's. The learned potential is poor for open 4f shells, so it melted Y in place of Sm, and only the DFT relaxation tells the two apart. There Sm is trivalent, with its 4f electrons held in the core, so their levels are left out of the gap.", "check_against_measurements": "This method missed its check: for six elements, differences between mean shifts were 0.32 V off, where 0.25 was allowed and predicting no change gives 0.44. That supports a large change's direction, and not its size. The other quantities are unchecked. No measured shift was compared for Sm.", "limits": "There is no silicon channel, gate metal or fixed charge, and the layer was put at the interface by hand. The potentials have no explicit long-range electrostatics. PET-MAD's energies favour large dipoles more than r²SCAN's do, so it probably exaggerates differences between layers. The slab's free faces can set its gap. The melt's height is fixed by an assumed volume for each oxide, which the added thickness mostly repeats.", "note": "This is one small glass. Its step scatters from glass to glass by 0.6 to 1.2 V, depending on the layer, so only the mean of many is a prediction. A state's shares are as our DFT code divides it among the atoms, and another division would give other shares.", "caution": "Some of these results are doubtful; see the notes after them.", "zero_of_the_shifts": "The blank only adds HfO₂ to HfO₂, which should shift nothing, yet its vacuum step lies 0.26 ± 0.05 V from that of the stack with no layer, for an unknown cause. So the zero of these shifts is unsure by about that much, and those from the blank were mostly more negative than the measured ones.", "threshold_shift_of_all_cells_V": {"mean": -0.351, "standard_error": 0.07, "cells": 128, "mean_from_the_stack_with_no_layer": -0.087}, "r2SCAN": {"vacuum_step_hafnia_less_silica_eV": -1.117, "slab_gap_eV": 3.615, "highest_filled_state_shares": {"Si": 0.0, "O": 0.95, "Hf": 0.04, "Sm": 0.01, "Ta": 0.0}, "lowest_empty_state_shares": {"Si": 0.02, "O": 0.39, "Hf": 0.08, "Sm": 0.03, "Ta": 0.48}, "threshold_shift_V": -0.278, "largest_force_left_eV_per_angstrom": 0.105, "dopants": {"Sm": {"effective_coordination_number": 5.85, "oxygen_bond_angstrom": 2.359, "share_of_its_oxygens_on_Si": 0.36, "share_of_its_oxygens_on_Hf": 0.6}, "Ta": {"effective_coordination_number": 5.73, "oxygen_bond_angstrom": 1.976, "share_of_its_oxygens_on_Si": 0.3, "share_of_its_oxygens_on_Hf": 0.6}}, "Si_O_Si_bridges": 44, "oxygens_on_one_Si": 9, "O_O_bonds": 0}, "structure_from_the_learned_potentials": {"cell_angstrom": [10.5, 10.5, 29.0], "elements": "Si O O Si O O O O O O O O O O Si O O O O Si O Si O Si O O O Si O O Si O Si Si O O O O O Si O O Si Si Si Si Si O O O O O O Si Si O O O Si Si Si Si O O O O O O Si Si O O O O Hf O O Hf Hf O O Hf O O O O O Hf Hf O O Hf Hf O O Hf O O O O O Hf O O O Hf Hf Hf O O Hf O O O Hf O O O O O O O O Hf O Hf Hf Hf Hf O O O O O O O O Hf Hf Hf Hf O O O Sm O O Ta O O Sm O O O Sm O Sm Ta O O Sm Sm O O O O", "tags": "1001111100110100100000001010110110011001000101000001100100111100111110012212212222211111122211212111212122211212122211221122112121112212122211111111111111111111111111", "positions_angstrom": [[5.552, 5.19, 9.792], [6.033, 1.217, 6.181], [3.886, 8.082, 8.497], [3.274, 4.184, 11.812], [1.724, 0.681, 11.577], [0.382, 6.598, 11.748], [10.071, 0.471, 9.826], [6.792, 4.199, 10.161], [4.447, 2.524, 7.907], [1.002, 2.716, 5.144], [3.543, 2.629, 12.315], [7.921, 2.461, 11.682], [8.086, 0.843, 7.866], [1.603, 7.878, 9.744], [3.244, 1.565, 8.437], [6.092, 9.52, 7.713], [6.476, 5.668, 13.161], [9.304, 9.105, 7.915], [6.905, 5.936, 5.909], [1.547, 9.244, 5.748], [5.449, 5.414, 8.16], [9.769, 4.477, 8.376], [0.288, 3.91, 7.276], [2.596, 6.413, 5.871], [5.031, 1.157, 10.836], [10.462, 9.365, 5.468], [7.614, 10.279, 10.095], [6.982, 0.121, 6.883], [3.662, 5.021, 13.136], [4.176, 4.634, 10.507], [2.14, 1.703, 5.759], [9.322, 4.664, 11.469], [6.325, 6.977, 12.114], [4.805, 9.402, 8.684], [7.857, 9.764, 5.815], [9.032, 3.346, 9.28], [2.374, 8.169, 12.366], [8.753, 5.523, 7.686], [1.642, 5.239, 5.273], [3.354, 1.245, 11.386], [5.622, 3.816, 6.008], [9.032, 7.354, 5.852], [8.516, 5.862, 6.122], [8.669, 2.049, 13.099], [4.952, 2.414, 6.357], [0.193, 0.27, 11.347], [9.152, 8.893, 6.28], [4.192, 6.049, 5.851], [2.104, 0.169, 5.207], [2.278, 7.878, 5.166], [9.487, 4.816, 5.261], [2.856, 1.929, 9.928], [0.08, 9.154, 11.542], [5.515, 5.344, 6.524], [2.284, 7.912, 8.248], [5.292, 9.282, 10.208], [2.138, 6.531, 7.426], [2.01, 1.713, 7.395], [8.805, 10.373, 8.966], [1.157, 7.988, 11.305], [0.352, 5.153, 10.986], [8.215, 3.664, 10.654], [3.814, 0.082, 8.275], [1.738, 9.137, 7.351], [0.24, 5.296, 9.403], [9.74, 0.892, 12.565], [6.008, 6.536, 10.586], [3.79, 0.113, 12.728], [6.176, 10.462, 10.916], [0.465, 4.179, 5.686], [3.65, 2.209, 5.409], [6.458, 8.039, 18.032], [7.305, 10.068, 23.79], [2.057, 3.057, 23.807], [7.622, 8.299, 19.817], [2.057, 10.062, 23.795], [4.5, 6.554, 23.856], [1.551, 8.374, 19.54], [5.929, 3.057, 22.316], [9.744, 3.061, 23.853], [7.304, 3.065, 23.783], [0.684, 10.063, 22.323], [9.746, 6.564, 23.847], [1.512, 4.463, 17.825], [9.697, 8.168, 14.261], [8.233, 6.482, 19.298], [1.394, 1.176, 18.007], [2.389, 1.024, 19.811], [7.958, 4.402, 19.697], [2.057, 6.564, 23.806], [4.5, 3.052, 23.851], [0.686, 3.064, 22.332], [2.256, 5.037, 19.624], [6.362, 2.954, 20.09], [10.07, 4.812, 22.038], [4.686, 8.297, 19.353], [2.093, 8.31, 21.844], [8.578, 9.94, 19.346], [4.317, 9.086, 17.359], [8.928, 2.41, 19.644], [7.341, 8.312, 21.838], [10.452, 5.055, 16.655], [10.068, 8.313, 22.032], [1.517, 8.916, 17.613], [2.096, 4.815, 21.85], [8.599, 8.312, 23.42], [3.349, 1.305, 23.429], [0.068, 2.716, 18.499], [9.956, 3.014, 16.598], [7.343, 4.82, 21.834], [2.93, 0.098, 16.905], [4.5, 10.055, 23.854], [5.874, 6.96, 20.278], [9.746, 10.062, 23.846], [8.596, 1.312, 23.418], [7.34, 1.313, 21.832], [0.819, 6.6, 20.215], [6.066, 9.855, 20.135], [10.068, 1.316, 22.034], [4.813, 1.306, 22.032], [0.845, 10.166, 20.246], [4.138, 7.306, 14.903], [4.818, 4.808, 22.041], [3.349, 8.304, 23.429], [6.953, 1.662, 17.68], [5.088, 5.3, 14.494], [8.596, 4.812, 23.421], [7.728, 6.436, 17.224], [5.931, 10.058, 22.321], [3.237, 9.619, 19.828], [3.895, 1.244, 18.487], [9.765, 6.923, 17.125], [2.093, 1.317, 21.844], [4.817, 8.306, 22.038], [7.353, 8.122, 15.66], [7.306, 6.564, 23.8], [3.931, 4.204, 19.341], [0.687, 6.563, 22.329], [5.935, 6.558, 22.326], [3.352, 4.806, 23.434], [7.407, 1.063, 19.523], [3.155, 6.991, 19.231], [7.031, 4.534, 17.928], [1.309, 2.995, 20.128], [7.878, 3.029, 15.866], [5.772, 6.197, 16.284], [5.687, 3.482, 15.079], [5.484, 8.172, 16.094], [1.666, 4.341, 11.452], [9.67, 4.559, 18.676], [0.737, 8.007, 15.697], [7.78, 7.616, 12.418], [7.702, 1.303, 14.249], [5.102, 7.903, 12.618], [5.205, 1.355, 14.04], [3.851, 1.29, 15.704], [5.143, 3.032, 18.107], [3.687, 8.864, 13.561], [5.346, 9.596, 14.756], [9.078, 3.386, 13.872], [9.185, 6.06, 13.668], [7.928, 9.344, 13.822], [2.497, 9.387, 15.031], [0.618, 5.892, 14.993], [8.449, 5.217, 15.701], [6.562, 10.388, 12.457]]}, "structure_after_r2SCAN": {"cell_angstrom": [10.5, 10.5, 29.0], "elements": "Si O O Si O O O O O O O O O O Si O O O O Si O Si O Si O O O Si O O Si O Si Si O O O O O Si O O Si Si Si Si Si O O O O O O Si Si O O O Si Si Si Si O O O O O O Si Si O O O O Hf O O Hf Hf O O Hf O O O O O Hf Hf O O Hf Hf O O Hf O O O O O Hf O O O Hf Hf Hf O O Hf O O O Hf O O O O O O O O Hf O Hf Hf Hf Hf O O O O O O O O Hf Hf Hf Hf O O O Sm O O Ta O O Sm O O O Sm O Sm Ta O O Sm Sm O O O O", "tags": "1001111100110100100000001010110110011001000101000001100100111100111110012212212222211111122211212111212122211212122211221122112121112212122211111111111111111111111111", "positions_angstrom": [[5.553, 5.162, 9.766], [6.033, 1.217, 6.181], [3.886, 8.082, 8.497], [3.264, 4.156, 11.759], [1.762, 0.621, 11.496], [0.426, 6.556, 11.692], [10.098, 0.477, 9.768], [6.782, 4.157, 10.133], [4.447, 2.524, 7.907], [1.002, 2.716, 5.144], [3.549, 2.608, 12.277], [7.955, 2.41, 11.59], [8.086, 0.843, 7.866], [1.624, 7.868, 9.738], [3.244, 1.565, 8.437], [6.092, 9.52, 7.713], [6.532, 5.627, 13.026], [9.304, 9.105, 7.915], [6.905, 5.936, 5.909], [1.547, 9.244, 5.748], [5.449, 5.414, 8.16], [9.769, 4.477, 8.376], [0.288, 3.91, 7.276], [2.596, 6.413, 5.871], [5.07, 1.191, 10.766], [10.462, 9.365, 5.468], [7.642, 10.257, 10.072], [6.982, 0.121, 6.883], [3.645, 5.027, 13.052], [4.178, 4.612, 10.469], [2.14, 1.703, 5.759], [9.328, 4.647, 11.368], [6.393, 6.955, 12.008], [4.805, 9.402, 8.684], [7.857, 9.764, 5.815], [9.032, 3.314, 9.22], [2.375, 8.148, 12.364], [8.753, 5.523, 7.686], [1.642, 5.239, 5.273], [3.38, 1.23, 11.33], [5.622, 3.816, 6.008], [9.032, 7.354, 5.852], [8.516, 5.862, 6.122], [8.753, 2.044, 12.985], [4.952, 2.414, 6.357], [0.233, 0.233, 11.266], [9.152, 8.893, 6.28], [4.192, 6.049, 5.851], [2.104, 0.169, 5.207], [2.278, 7.878, 5.166], [9.487, 4.816, 5.261], [2.858, 1.958, 9.914], [0.077, 9.124, 11.464], [5.515, 5.344, 6.524], [2.284, 7.912, 8.248], [5.297, 9.288, 10.203], [2.138, 6.531, 7.426], [2.01, 1.713, 7.395], [8.82, 10.367, 8.943], [1.173, 7.964, 11.29], [0.375, 5.121, 10.929], [8.217, 3.635, 10.586], [3.814, 0.082, 8.275], [1.738, 9.137, 7.351], [0.262, 5.302, 9.358], [9.792, 0.852, 12.488], [6.038, 6.526, 10.491], [3.824, 0.086, 12.593], [6.198, 10.478, 10.862], [0.465, 4.179, 5.686], [3.65, 2.209, 5.409], [6.585, 7.992, 17.82], [7.386, 9.965, 23.555], [2.138, 2.954, 23.572], [7.718, 8.233, 19.596], [2.139, 9.958, 23.56], [4.582, 6.451, 23.621], [1.647, 8.267, 19.327], [6.011, 2.954, 22.081], [9.826, 2.958, 23.618], [7.386, 2.961, 23.548], [0.766, 9.959, 22.088], [9.828, 6.461, 23.612], [1.626, 4.362, 17.619], [9.894, 8.124, 14.069], [8.329, 6.406, 19.08], [1.515, 1.111, 17.788], [2.46, 0.912, 19.616], [7.997, 4.287, 19.459], [2.138, 6.461, 23.571], [4.582, 2.948, 23.616], [0.768, 2.96, 22.097], [2.358, 4.937, 19.416], [6.438, 2.864, 19.858], [10.151, 4.708, 21.803], [4.764, 8.204, 19.176], [2.174, 8.206, 21.609], [8.622, 9.885, 19.093], [4.438, 9.028, 17.216], [8.963, 2.306, 19.368], [7.423, 8.208, 21.604], [10.592, 4.941, 16.441], [10.149, 8.21, 21.797], [1.667, 8.873, 17.43], [2.178, 4.711, 21.616], [8.681, 8.209, 23.186], [3.43, 1.201, 23.194], [0.146, 2.62, 18.298], [10.128, 2.892, 16.37], [7.424, 4.716, 21.6], [3.049, 0.044, 16.767], [4.581, 9.951, 23.619], [5.973, 6.855, 20.04], [9.827, 9.959, 23.612], [8.677, 1.209, 23.183], [7.421, 1.209, 21.597], [0.9, 6.493, 19.984], [6.143, 9.765, 19.923], [10.15, 1.212, 21.799], [4.895, 1.202, 21.797], [0.915, 10.062, 20.007], [4.124, 7.305, 14.835], [4.9, 4.705, 21.806], [3.43, 8.201, 23.194], [6.974, 1.531, 17.432], [5.109, 5.333, 14.358], [8.678, 4.708, 23.186], [7.878, 6.374, 17.041], [6.012, 9.954, 22.086], [3.317, 9.507, 19.667], [4.009, 1.094, 18.382], [9.932, 6.831, 16.914], [2.174, 1.213, 21.609], [4.898, 8.202, 21.803], [7.477, 8.026, 15.473], [7.388, 6.46, 23.565], [4.009, 4.1, 19.084], [0.769, 6.459, 22.094], [6.017, 6.455, 22.091], [3.433, 4.702, 23.199], [7.404, 0.988, 19.296], [3.247, 6.888, 19.006], [7.112, 4.458, 17.687], [1.372, 2.894, 19.918], [7.969, 2.97, 15.796], [5.868, 6.172, 16.098], [5.675, 3.542, 14.991], [5.607, 8.13, 15.957], [1.659, 4.272, 11.39], [9.726, 4.448, 18.417], [1.006, 7.872, 15.465], [7.831, 7.618, 12.266], [7.778, 1.32, 14.118], [5.154, 7.832, 12.544], [5.281, 1.416, 13.894], [4.028, 1.388, 15.726], [5.077, 2.921, 17.62], [3.784, 8.862, 13.458], [5.413, 9.559, 14.64], [9.208, 3.378, 13.708], [9.214, 5.993, 13.522], [8.115, 9.376, 13.712], [2.65, 9.506, 14.896], [0.765, 5.723, 14.772], [8.576, 5.151, 15.564], [6.566, 10.387, 12.395]]}, "notes_on_the_results": {"known_limit": "Where our DFT code holds a lanthanide's 4f shell in the core, it uses pslibrary's PAW files with an added f projector. That projector was set by agreement with VASP, so a repeat in VASP isn't wholly independent. "}, "run_times": ["melt and quench of 2 cells with the learned potential PET-MAD, 64 runs (166 atoms): 3,091 to 5,809 s each on 4 vCPUs (AMD EPYC, Intel Xeon).", "r²SCAN relaxation in our DFT code, 128 runs (166 atoms): 147 to 1,119 s each on 16 vCPUs (AMD EPYC, Intel Xeon).", "HSE06 single point in our DFT code, 4 runs (166 atoms): 480 to 665 s each on 16 vCPUs (AMD EPYC)."]}